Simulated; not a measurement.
{"material": "amorphous In₁₂Te₈₈", "family": "selector and phase-change alloys", "design": {"base": "Te", "second": "In", "second_percent": 12, "third": null, "third_percent": 0, "fourth": null, "fourth_percent": 0}, "nominal_atomic_percent": {"In": 12.0, "Te": 88.0}, "method": "One cell of this glass. A learned potential (a NEP) made a melt of about 100 atoms at 1400 K. The DFT code then cooled it on r²SCAN+rVV10's own forces, from 1200 to 300 K at 14 K/ps under 0.3 GPa, at Γ, with large-core PAW datasets, a cutoff of 300 eV, a smearing of 0.15 eV, steps of 12 fs and a loose convergence of the electrons. It then relaxed the atoms and the volume at 0 K, with its usual datasets. One cell's values scatter about the glass's. The load was chosen to bring six trial glasses near their measured densities when a learned potential cooled them. So fast a quench leaves more disorder than a real glass has, and the composition may really crystallise or unmix. The DFT code calculated the cells in r²SCAN+rVV10 at Γ, without spin. A cell counts as relaxed if no force is over 0.15 eV/Å. A learned potential proposes how the ions follow a strain or a field, and directions in which it slides are pinned. That can leave one cell's modulus a fifth too high. The moduli are Voigt's averages, an upper bound. Neighbours are counted within 0.4 Å of the sum of their covalent radii but not across four-membered rings, and their means are over the atoms. The mean bond length averages each kind of bond's median. The formation energy is from the elements' crystals, in the same build and at the same cutoff but on their own k-meshes, with no correction. The electrons' responses are plain r²SCAN's. ε∞ and the Born charges are by perturbation theory, on a shifted 2×2×2 mesh. The spectrum is the DFT code's, of independent electrons on a 2×2×2 mesh, with the empty bands raised by HSE06's shift. Tauc's line is fitted where α is 100,000 to 400,000 per cm. The index is at 1550 nm, from that spectrum alone. The index leaves out the defects' absorption, below the Tauc gap or under 0.25 eV in r²SCAN. From that cut up to the foot of the range of Tauc's fit, or to 0.2 eV above the cut if that is higher, ε₂ is capped by a curve of Tauc's form, (1 − cut/E)², which is scaled to meet the spectrum there, so that ε₂ falls to zero with no step. That shape is a choice. The cut, and the share of ε₂ that the cap keeps, are the whole glass's. A nearly gapless cell's index can be a fifth from the others'. The gap between a cell's HSE06 levels is left out where its gap at Γ in r²SCAN+rVV10 is under 0.25 eV, as such a cell may have a lower state with spin.", "check_against_measurements": "None of these values has been checked against measurements.", "atoms_in_the_cell": {"In": 12, "Te": 88}, "density_g_per_cm3": 5.792, "youngs_modulus_gpa": null, "mean_coordination": 2.6, "mean_bond_length_angstrom": 2.844, "formation_energy_ev_per_atom": -0.02, "refractive_index": 4.503, "tauc_gap_ev": 0.731, "bulk_modulus_gpa": null, "shear_modulus_gpa": null, "hse06_gap_between_levels_at_gamma_ev": null, "failures": ["It gave no response to a field. Its gap in r²SCAN is under 0.25 eV, at Γ or on a 2×2×2 mesh, which is too narrow for a response to a field."], "structure_relaxed_by_dft": {"cubic_cell_side_angstrom": 15.347, "positions_angstrom": {"In": [[13.422, 4.416, 1.334], [1.702, 12.32, 7.678], [9.465, 13.537, 8.456], [2.672, 2.436, 2.013], [9.985, 5.045, 5.045], [8.266, 0.435, 13.175], [4.994, 13.976, 10.623], [9.868, 12.217, 12.325], [12.73, 12.429, 14.766], [1.234, 5.657, 8.97], [10.328, 7.383, 1.233], [13.357, 12.158, 5.408]], "Te": [[4.915, 0.918, 2.973], [14.707, 2.6, 11.023], [10.836, 7.575, 4.046], [14.487, 8.48, 2.721], [10.707, 14.055, 0.54], [5.563, 2.871, 5.431], [8.084, 3.289, 8.428], [3.411, 6.469, 12.739], [11.579, 10.299, 13.343], [4.714, 3.891, 13.672], [4.54, 7.44, 7.177], [2.676, 5.203, 5.513], [7.6, 0.046, 10.497], [8.295, 13.221, 14.507], [3.635, 13.367, 5.853], [9.058, 7.351, 12.628], [3.356, 11.59, 9.872], [14.499, 11.66, 1.457], [0.413, 5.124, 11.636], [1.579, 5.751, 0.137], [1.815, 8.464, 1.431], [14.343, 2.372, 15.008], [10.721, 0.242, 6.919], [7.509, 5.279, 11.55], [6.114, 9.945, 12.717], [1.396, 14.999, 2.008], [3.936, 12.054, 1.579], [3.177, 3.962, 7.953], [8.574, 5.321, 0.49], [11.323, 11.427, 7.352], [10.896, 1.155, 13.755], [14.174, 14.827, 5.223], [10.533, 14.378, 4.406], [0.044, 8.545, 12.192], [8.388, 8.625, 5.149], [4.021, 5.053, 1.503], [6.511, 1.82, 14.915], [12.084, 3.244, 5.088], [2.315, 0.757, 5.41], [14.466, 6.552, 7.206], [8.537, 3.811, 2.823], [5.294, 6.656, 10.65], [1.604, 10.483, 13.452], [4.501, 2.817, 11.053], [11.455, 2.598, 2.435], [5.362, 14.644, 7.74], [0.19, 10.54, 6.112], [2.62, 8.134, 9.056], [1.739, 2.885, 14.612], [3.54, 9.651, 5.238], [14.446, 2.709, 8.297], [11.231, 6.621, 11.069], [6.438, 11.586, 2.581], [11.56, 13.991, 10.825], [8.011, 15.201, 3.408], [4.97, 8.505, 14.711], [9.263, 9.746, 0.218], [13.93, 8.557, 9.063], [14.373, 14.206, 13.268], [1.002, 3.159, 4.323], [14.33, 8.438, 14.896], [14.376, 5.862, 3.552], [1.176, 12.493, 11.53], [1.993, 11.607, 3.759], [8.529, 5.787, 7.326], [6.171, 5.12, 3.914], [7.335, 12.833, 6.491], [1.424, 14.03, 14.688], [12.401, 6.383, 14.845], [8.058, 1.606, 5.737], [7.918, 11.793, 10.283], [14.1, 0.389, 2.583], [4.986, 14.918, 0.487], [15.183, 14.163, 8.681], [12.366, 4.708, 8.246], [3.156, 0.519, 11.704], [7.946, 9.234, 9.205], [3.728, 7.562, 3.231], [12.255, 11.122, 3.02], [10.475, 3.519, 12.213], [1.713, 0.867, 8.174], [10.564, 2.565, 9.6], [11.129, 8.519, 9.005], [9.405, 11.27, 4.875], [13.007, 11.88, 9.714], [5.342, 12.576, 13.261], [6.892, 8.962, 1.655], [6.131, 10.11, 7.114]]}}, "notes_on_the_results": {"why_null": "Values of hse06_gap_between_levels_at_gamma_ev that aren't known to be sound are left out. Values of youngs_modulus_gpa, bulk_modulus_gpa and shear_modulus_gpa that aren't known to be sound are left out."}, "run_times": ["melt and quench on a learned NEP in LAMMPS, and an anneal on PET-MAD-S 1.6, of which only 4 hot melts are used here, 6 runs (100 atoms): 695 to 1,395 s each on 4 vCPUs (AMD EPYC, Intel Xeon).", "r²SCAN+rVV10 dynamics in the DFT code, for one of a quench's four stages, 16 runs (100 atoms): 155 to 259 s each on one H100.", "r²SCAN+rVV10 relaxation, 4 runs (100 atoms): 211 to 1,455 s each on 8 vCPUs (AMD EPYC, Intel Xeon).", "r²SCAN optical spectrum and HSE06 levels in the DFT code, 4 runs (100 atoms): 132 to 461 s each on 16 vCPUs (AMD EPYC, Intel Xeon).", "r²SCAN+rVV10 elastic constants in the DFT code, with the ions' moves proposed by the learned potential PET-MAD-S 1.6, 4 runs (100 atoms): 158 to 306 s each on 16 vCPUs (AMD EPYC).", "r²SCAN response to a field in the DFT code, 2 runs (100 atoms): 29 to 40 s each on one H100.", "r²SCAN+rVV10 force constants in the DFT code, along moves proposed by the learned potential PET-MAD-S 1.6, 2 runs (100 atoms): 119 to 272 s each on 16 vCPUs (AMD EPYC, Intel Xeon)."]}